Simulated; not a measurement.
{"formula": "Zn2GeS4", "space_group": "I-42m", "property": "infrared spectrum", "method": {"name": "r²SCAN, from the harmonic vibrations at Γ and the Born charges", "program": "dft", "known_error": "In our tests of r²SCAN on 200 measured infrared and Raman lines of 41 crystals, half of the frequencies were within 1.6% and nine in ten within 7%, soft ones worst, but no intensity was compared with a measurement."}, "notes": ["By symmetry, the optical modes are 2A1 + 2B1, seen in Raman spectra alone; 3B2 + 5E, seen in both Raman and infrared spectra; and A2, seen in neither.", "Only a few kinds of bond are examined in naming a mode's motion, so it may also stretch others.", "The lines are at their harmonic, transverse frequencies. Stability away from Γ wasn't calculated. Intensities are areas, averaged over directions and for a mole of the formula as it's written. A relative one has the largest as 100, and is null where symmetry forbids the line. Brackets give the direction of the field that is absorbed. Only the main shares of the kinetic energy are given.", "The remaining notes are on the crystal's structure and ground state.", "The gap in r²SCAN is typically 20 to 30% too narrow, by our tests."], "values": {"infrared_active_lines": 8, "strongest_line_cm-1": 302, "its_intensity_km_per_mol": 829, "total_intensity_km_per_mol": 1922, "highest_polar_longitudinal_frequency_cm-1": 412, "lines": [{"frequency_cm-1": 103, "symmetry": "B1", "relative_intensity": null, "raman_active": true, "kinetic_energy": "Zn 91%"}, {"frequency_cm-1": 105, "symmetry": "E (⊥ c)", "relative_intensity": 6, "raman_active": true, "kinetic_energy": "Zn 47%, S 44%"}, {"frequency_cm-1": 128, "symmetry": "E (⊥ c)", "relative_intensity": 0, "raman_active": true, "kinetic_energy": "Zn 61%, Ge 25%"}, {"frequency_cm-1": 189, "symmetry": "B2 (∥ c)", "relative_intensity": 9, "raman_active": true, "kinetic_energy": "Ge 49%, S 47%"}, {"frequency_cm-1": 223, "symmetry": "A1", "relative_intensity": null, "raman_active": true, "kinetic_energy": "S 100%"}, {"frequency_cm-1": 231, "symmetry": "B2 (∥ c)", "relative_intensity": 30, "raman_active": true, "kinetic_energy": "Zn 56%, S 39%", "motion": "stretches Zn–S"}, {"frequency_cm-1": 250, "symmetry": "E (⊥ c)", "relative_intensity": 2, "raman_active": true, "kinetic_energy": "S 59%, Zn 34%", "motion": "stretches Zn–S"}, {"frequency_cm-1": 298, "symmetry": "A2", "relative_intensity": null, "raman_active": false, "kinetic_energy": "S 100%", "motion": "stretches Zn–S"}, {"frequency_cm-1": 302, "symmetry": "E (⊥ c)", "relative_intensity": 100, "raman_active": true, "kinetic_energy": "S 73%, Zn 18%", "motion": "stretches Zn–S"}, {"frequency_cm-1": 345, "symmetry": "B1", "relative_intensity": null, "raman_active": true, "kinetic_energy": "S 91%", "motion": "stretches Zn–S"}, {"frequency_cm-1": 368, "symmetry": "A1", "relative_intensity": null, "raman_active": true, "kinetic_energy": "S 100%", "motion": "stretches Ge–S"}, {"frequency_cm-1": 371, "symmetry": "B2 (∥ c)", "relative_intensity": 46, "raman_active": true, "kinetic_energy": "S 76%, Ge 24%", "motion": "stretches Ge–S"}, {"frequency_cm-1": 392, "symmetry": "E (⊥ c)", "relative_intensity": 39, "raman_active": true, "kinetic_energy": "S 71%, Ge 29%", "motion": "stretches Ge–S"}]}, "structure": {"cell": {"a": 5.456, "c": 9.988}, "sites": [["Zn", "4d", 0, 0.5, 0.25], ["Ge", "2a", 0, 0, 0], ["S", "8i", 0.2445, 0.2445, 0.1179]], "relaxed_in": "r²SCAN", "starting_structure": "a calculated one from the Materials Project"}, "ground_state": {"method": "r²SCAN", "program": "dft", "energy_above_hull_meV_per_atom": 7, "magnetic_order": "none"}, "notes_on_the_results": {"notes": ["The Born charges, as means over directions and each element's atoms, are 2.02 for Zn, 2.89 for Ge and −1.74 for S. A line's dipole needn't follow from the mean Born charges, since their principal values run from −2.31 to −1.01 for S."]}, "run_times": {"this_property": ["r²SCAN DFPT Γ-point phonons, permittivity and Born charges with their ground state (7 atoms, 5×5×5 k-mesh, further k-points of its own for the field's response): 72 s on 4 vCPUs (Intel Xeon Platinum 8259CL)."]}}